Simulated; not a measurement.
{"formula": "Hf2Rh5Sb", "space_group": "Pbam", "property": "orbital make-up of the electronic states", "method": {"name": "r²SCAN, with Löwdin's projections of the states", "program": "our DFT code", "known_error": "In our tests on 61 crystals, our DFT code and VASP agreed within 0.05 eV on a centre and 1 point on a share nine times in ten, but another choice of orbitals often changes a share by 10 to 60% of itself, and typically moves a centre by 0.1 eV, or by 0.3 for an early metal's d and 0.7 for a metal's p."}, "notes": ["Our DFT code projects the states on free atoms' orbitals, made orthogonal by Löwdin's method, and our own script averages over energy, so counts and shares are approximate.", "A shell's centre is the mean energy of the middle 80% of its filled states, over all its element's atoms, and its marks are the means around their 10% and 90% points. Its count includes its share of the bonds, so a formally empty shell has one too.", "Energies are from the Fermi level, and states are counted down to −12 eV, or −17 for Hf 5d, Sb 5s and Sb 5p. A shell may have gaps between its marks, so its centre is a mean and needn't be a level. Weight in a distant band can pull a mark far out, and the centre too.", "Densities of states are of both spins, and are converged to about 5%, except beside narrow peaks and in dips. Those at the Fermi level are averaged over about 0.1 eV, so beside a steep edge they take in its tail.", "The rest of the states lies in shells that aren't named, such as most elements' outer s, or in no orbital, as between the atoms. Most metals' empty p shells aren't projected on, so their neighbours' counts and shares take in part of that weight.", "These states are calculated without spin–orbit coupling, which would split Hf 5d and Sb 5p."], "caution": "The crystal's structure or ground state is in some doubt; see the notes after the results.", "values": {"filled_shells": {"Hf 5d": {"electrons_per_atom": 2.8, "centre_eV": -3.45, "lower_mark_eV": -5.6, "upper_mark_eV": -1.3}, "Rh 4d": {"electrons_per_atom": 8.4, "centre_eV": -2.91, "lower_mark_eV": -4.9, "upper_mark_eV": -1.1}, "Sb 5s": {"electrons_per_atom": 1.4, "centre_eV": -11.25, "lower_mark_eV": -11.8, "upper_mark_eV": -6.6}, "Sb 5p": {"electrons_per_atom": 3.3, "centre_eV": -5.08, "lower_mark_eV": -6.8, "upper_mark_eV": -1.8}}, "states_at_the_fermi_level_per_eV_per_atom": 0.064, "mean_states_per_eV_per_atom_in_ranges_from_the_fermi_level": {"−1.5 to 0 eV": 0.71, "−0.3 to 0 eV": 0.32, "0 to 0.3 eV": 0.034, "0 to 1.5 eV": 0.47}, "shares_at_the_fermi_level_percent": {"Rh 4d": 75, "Hf 5d": 9, "Sb 5p": 5, "Sb 5s": 1, "the rest": 9}, "states_at_the_fermi_level_per_eV_per_atom_of_its_element": {"Hf 5d": 0.024, "Rh 4d": 0.077, "Sb 5s": 0.006, "Sb 5p": 0.028}}, "structure": {"cell": {"a": 5.611, "b": 10.966, "c": 4.116}, "sites": [["Hf", "4g", 0.1741, 0.1442, 0], ["Rh", "2b", 0, 0, 0.5], ["Rh", "4g", 0.1974, 0.3887, 0], ["Rh", "4h", 0.0663, 0.7458, 0.5], ["Sb", "2d", 0, 0.5, 0.5]], "relaxed_in": "r²SCAN", "starting_structure": "a calculated one from the Alexandria database"}, "ground_state": {"method": "r²SCAN", "program": "our DFT code", "energy_above_hull_meV_per_atom": 0, "magnetic_order": "none"}, "notes_on_the_results": {"notes": ["Within 1.5 eV of the Fermi level the density of states, per eV and atom and averaged over about 0.1 eV, is highest (1.42) at −1.45 eV. Within 1.5 eV of the Fermi level it is lowest (0.031) at +0.15 eV.", "The remaining notes are on the crystal's structure and ground state.", "The ground state's bands, in r²SCAN, touch or overlap only slightly, and that functional can close a real gap."]}, "run_times": {"this_property": ["Our DFT code, r²SCAN single point with density of states (16 atoms, 252 k-points, 1,152-point k-mesh for the density of states): 2.2 min on 16 vCPUs (Intel Xeon)."]}}